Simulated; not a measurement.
{"material": "amorphous SiO₂/largely crystalline HfO₂ with an oxide layer of 75% Ge and 25% Sr", "family": "dipole layers between amorphous silica and largely crystalline hafnia", "design": {"dopant": "Ge", "codopant": "Sr", "share": 25}, "added_cations_1e14_per_cm2": {"Ge": 5.44, "Sr": 1.81}, "method": "Learned potentials made this structure. NEP89 quenched the two films, and PET-MAD relaxed them, and then, with every mass set to 25 u, melted the middle of the stack at 5000 K, held it at 3200 K for 4.5 ps, cooled it to 1400 K in 9 ps and then to 100 K, and relaxed it. r²SCAN at 500 eV (PAW, Γ point, dipole correction) then relaxed it for up to 12 steps, towards 0.12 eV/Å. Atoms tagged 0 stayed where the potentials put them, and those tagged 2 moved as one body. The undoped stacks' and crystalline oxides' values were calculated beforehand in the DFT code, with the same PAW files. A threshold shift is the vacuum step of a blank, which is the same stack with a layer of HfO₂, less this stack's.", "check_against_measurements": "This method missed its check: for six elements, differences between mean shifts were 0.32 V off, where 0.25 was allowed and predicting no change gives 0.44. That supports a large change's direction, and not its size. The other quantities are unchecked. No measured shift was compared for Ge. Measured with Sr alone, in other stacks: the most negative of five caps of unknown dose (Kirsch et al., Applied Physics Letters, 2008), whose shifts were 0.25 to 0.6 V in size (Sivasubramani et al., VLSI Symposium 2007).", "limits": "There is no silicon channel, gate metal or fixed charge, and the layer was put at the interface by hand. The potentials have no explicit long-range electrostatics. PET-MAD's energies favour large dipoles more than r²SCAN's do, so it probably exaggerates differences between layers. The slab's free faces can set its gap. The melt's height is fixed by an assumed volume for each oxide, which the added thickness mostly repeats.", "note": "This is one small glass. Its step scatters from glass to glass by 0.6 to 1.2 V, depending on the layer, so only the mean of many is a prediction. A state's shares are as the DFT code divides it among the atoms, and another division would give other shares.", "zero_of_the_shifts": "The blank only adds HfO₂ to HfO₂, which should shift nothing, yet its vacuum step lies 0.26 ± 0.05 V from that of the stack with no layer, for an unknown cause. So the zero of these shifts is unsure by about that much, and those from the blank were mostly more negative than the measured ones.", "threshold_shift_of_all_cells_V": {"mean": -0.5, "standard_error": 0.07, "cells": 128, "mean_from_the_stack_with_no_layer": -0.235}, "r2SCAN": {"vacuum_step_hafnia_less_silica_eV": -2.093, "slab_gap_eV": 3.304, "highest_filled_state_shares": {"O": 0.94, "Si": 0.05, "Hf": 0.0, "Ge": 0.0, "Sr": 0.02}, "lowest_empty_state_shares": {"O": 0.57, "Si": 0.02, "Hf": 0.17, "Ge": 0.24, "Sr": 0.01}, "threshold_shift_V": 0.198, "largest_force_left_eV_per_angstrom": 0.119, "dopants": {"Ge": {"effective_coordination_number": 3.97, "oxygen_bond_angstrom": 1.757, "share_of_its_oxygens_on_Si": 0.41, "share_of_its_oxygens_on_Hf": 0.45}, "Sr": {"effective_coordination_number": 5.4, "oxygen_bond_angstrom": 2.548, "share_of_its_oxygens_on_Si": 0.45, "share_of_its_oxygens_on_Hf": 0.64}}, "Si_O_Si_bridges": 40, "oxygens_on_one_Si": 16, "O_O_bonds": 0}, "structure_from_the_learned_potentials": {"cell_angstrom": [10.5, 10.5, 29.0], "elements": "O O O O Si Si O Si Si Si Si O O Si O O O O Si O O O Si O O O Si Si O Si Si Si Si O O O O Si O O O Si O Si O O O O Si O O O O O O Si Si O Si O O O O O Si O O O O Si O O Hf O O O O O O O O O O O O O O Hf O Hf O Hf O O Hf O O O O O Hf Hf O Hf O O O O O Hf O Hf Hf Hf O Hf O Hf O Hf O O O O O O Hf Hf Hf O Hf O O O Hf Hf Hf O O O O Hf Hf O O O Ge O Ge O Ge O O Sr O Sr Ge O O O O O Ge O Ge O", "tags": "1110011010111111010010010010010001010111011110111000001101001110101001011121111211222112221122121211212122222221122212121212111222121121211211121111111111111111111111", "positions_angstrom": [[6.915, 4.334, 14.967], [6.364, 7.7, 18.218], [1.587, 3.848, 11.11], [1.158, 9.436, 7.204], [10.282, 9.322, 8.011], [6.014, 7.84, 13.933], [3.521, 10.454, 12.938], [3.871, 9.848, 6.519], [0.938, 3.513, 12.575], [7.702, 5.45, 6.47], [3.658, 0.283, 9.37], [3.792, 7.036, 10.431], [1.278, 6.307, 10.675], [9.399, 7.325, 16.711], [9.069, 8.23, 18.07], [7.578, 2.092, 13.752], [6.388, 6.367, 6.271], [1.64, 2.236, 13.319], [8.786, 3.986, 8.863], [4.925, 8.612, 6.349], [10.251, 4.59, 9.258], [4.45, 1.598, 8.84], [5.206, 7.167, 7.032], [10.309, 1.756, 10.048], [5.641, 7.363, 8.597], [8.546, 9.056, 5.431], [0.817, 9.178, 12.632], [4.771, 2.083, 7.327], [7.656, 3.997, 5.736], [1.215, 4.898, 9.869], [1.164, 9.407, 5.593], [3.706, 4.853, 7.927], [9.131, 0.048, 5.834], [4.791, 4.944, 9.126], [3.899, 6.18, 6.991], [8.204, 3.378, 10.25], [9.299, 10.493, 7.463], [9.177, 2.347, 11.056], [8.104, 10.014, 13.643], [3.1, 6.01, 12.73], [9.624, 7.906, 7.55], [0.672, 0.407, 10.273], [2.054, 8.353, 11.996], [7.486, 0.765, 12.862], [4.471, 10.036, 10.541], [0.422, 7.996, 5.185], [2.19, 0.726, 9.881], [6.214, 6.087, 11.028], [5.218, 6.38, 9.861], [3.931, 3.467, 7.095], [6.352, 2.299, 7.195], [4.395, 0.877, 6.284], [0.125, 0.099, 5.127], [2.744, 9.601, 5.334], [8.618, 0.67, 18.424], [2.779, 10.012, 14.301], [9.46, 7.758, 5.915], [5.376, 8.57, 12.619], [7.792, 2.586, 6.541], [8.871, 6.288, 5.694], [5.117, 6.589, 14.455], [8.335, 1.075, 11.53], [3.783, 7.103, 17.976], [8.246, 1.367, 5.552], [4.827, 9.996, 12.108], [8.867, 2.793, 7.752], [9.877, 3.159, 12.292], [2.251, 5.004, 8.626], [7.91, 5.144, 8.076], [2.572, 6.918, 11.454], [3.472, 9.816, 8.107], [0.074, 9.58, 9.551], [2.026, 2.645, 18.32], [8.555, 6.127, 20.082], [1.537, 9.504, 23.87], [6.033, 8.737, 15.282], [6.147, 0.707, 18.004], [8.191, 6.253, 16.672], [5.849, 2.455, 19.967], [6.78, 6.006, 23.873], [3.264, 9.583, 20.037], [5.424, 1.698, 15.499], [1.852, 7.754, 22.053], [9.595, 9.509, 23.82], [9.591, 6.014, 23.828], [8.573, 2.494, 20.237], [0.608, 6.049, 19.804], [5.632, 0.757, 23.441], [4.382, 4.264, 21.86], [8.224, 6.01, 22.351], [5.759, 9.535, 19.937], [4.741, 7.607, 19.697], [4.382, 0.757, 21.855], [7.108, 4.259, 22.057], [4.408, 7.712, 16.118], [7.107, 0.758, 22.057], [3.275, 6.043, 20.197], [4.338, 6.016, 23.818], [0.248, 6.461, 16.836], [3.238, 8.623, 14.875], [5.636, 4.258, 23.445], [4.704, 0.86, 19.743], [7.106, 7.758, 22.06], [4.608, 4.259, 19.712], [1.855, 0.757, 22.053], [9.634, 0.758, 21.867], [9.594, 2.508, 23.822], [6.781, 9.508, 23.873], [1.852, 4.26, 22.047], [2.97, 9.506, 22.337], [4.339, 9.509, 23.81], [9.977, 0.842, 19.832], [10.04, 7.76, 19.836], [0.389, 0.756, 23.448], [9.633, 4.26, 21.868], [5.632, 7.757, 23.445], [3.252, 2.473, 20.177], [0.39, 4.257, 23.449], [5.82, 5.941, 19.993], [0.387, 7.755, 23.451], [1.335, 8.061, 18.475], [1.536, 6.003, 23.871], [8.463, 9.369, 20.26], [1.537, 2.51, 23.864], [2.76, 6.111, 15.839], [1.558, 2.782, 16.236], [7.406, 2.478, 18.511], [2.972, 6.008, 22.34], [8.222, 9.508, 22.349], [4.339, 2.509, 23.809], [10.017, 4.304, 19.765], [6.781, 2.508, 23.869], [6.102, 4.174, 18.179], [0.501, 9.563, 20.307], [8.224, 2.508, 22.348], [7.266, 5.801, 18.453], [2.971, 2.509, 22.335], [4.298, 9.537, 17.138], [0.996, 4.692, 13.765], [9.634, 7.755, 21.867], [8.637, 4.187, 18.342], [1.952, 6.023, 18.099], [7.31, 9.503, 18.628], [4.381, 7.756, 21.857], [8.018, 2.361, 16.557], [0.504, 0.014, 11.809], [8.762, 8.432, 13.876], [10.068, 8.168, 12.77], [2.632, 5.342, 14.294], [3.083, 0.793, 15.31], [6.898, 2.674, 15.276], [1.207, 0.589, 18.388], [3.771, 1.5, 17.941], [9.699, 4.228, 16.005], [3.248, 4.312, 18.234], [5.851, 4.779, 12.891], [2.503, 2.439, 14.843], [1.195, 9.826, 14.071], [5.959, 0.6, 12.401], [9.382, 8.377, 15.489], [7.51, 7.277, 13.55], [3.575, 3.801, 14.398], [4.739, 0.652, 16.714], [0.761, 4.257, 18.095], [1.806, 9.603, 19.073], [0.583, 2.539, 19.859]]}, "structure_after_r2SCAN": {"cell_angstrom": [10.5, 10.5, 29.0], "elements": "O O O O Si Si O Si Si Si Si O O Si O O O O Si O O O Si O O O Si Si O Si Si Si Si O O O O Si O O O Si O Si O O O O Si O O O O O O Si Si O Si O O O O O Si O O O O Si O O Hf O O O O O O O O O O O O O O Hf O Hf O Hf O O Hf O O O O O Hf Hf O Hf O O O O O Hf O Hf Hf Hf O Hf O Hf O Hf O O O O O O Hf Hf Hf O Hf O O O Hf Hf Hf O O O O Hf Hf O O O Ge O Ge O Ge O O Sr O Sr Ge O O O O O Ge O Ge O", "tags": "1110011010111111010010010010010001010111011110111000001101001110101001011121111211222112221122121211212122222221122212121212111222121121211211121111111111111111111111", "positions_angstrom": [[6.828, 4.439, 14.998], [6.35, 7.847, 18.264], [1.582, 3.887, 11.122], [1.158, 9.436, 7.204], [10.282, 9.322, 8.011], [5.966, 7.933, 13.957], [3.478, 10.53, 12.973], [3.871, 9.848, 6.519], [0.909, 3.572, 12.575], [7.702, 5.45, 6.47], [3.629, 0.302, 9.359], [3.77, 7.074, 10.429], [1.264, 6.335, 10.664], [9.353, 7.464, 16.72], [9.055, 8.367, 18.087], [7.504, 2.204, 13.753], [6.388, 6.367, 6.271], [1.614, 2.31, 13.337], [8.786, 3.986, 8.863], [4.925, 8.612, 6.349], [10.25, 4.592, 9.26], [4.45, 1.598, 8.84], [5.206, 7.167, 7.032], [10.273, 1.784, 10.045], [5.641, 7.363, 8.597], [8.546, 9.056, 5.431], [0.782, 9.241, 12.628], [4.771, 2.083, 7.327], [7.656, 3.997, 5.736], [1.21, 4.92, 9.864], [1.164, 9.407, 5.593], [3.706, 4.853, 7.927], [9.131, 0.048, 5.834], [4.778, 4.965, 9.138], [3.899, 6.18, 6.991], [8.184, 3.402, 10.246], [9.299, 10.493, 7.463], [9.155, 2.379, 11.061], [8.042, 10.133, 13.696], [3.07, 6.072, 12.738], [9.624, 7.906, 7.55], [0.648, 0.44, 10.25], [2.011, 8.392, 12.006], [7.427, 0.865, 12.88], [4.402, 10.073, 10.567], [0.422, 7.996, 5.185], [2.155, 0.769, 9.826], [6.178, 6.134, 11.051], [5.196, 6.409, 9.867], [3.931, 3.467, 7.095], [6.352, 2.299, 7.195], [4.395, 0.877, 6.284], [0.125, 0.099, 5.127], [2.744, 9.601, 5.334], [8.596, 0.817, 18.463], [2.713, 10.103, 14.323], [9.46, 7.758, 5.915], [5.321, 8.647, 12.645], [7.792, 2.586, 6.541], [8.871, 6.288, 5.694], [5.066, 6.686, 14.482], [8.301, 1.128, 11.558], [3.766, 7.204, 17.996], [8.246, 1.367, 5.552], [4.774, 10.069, 12.128], [8.867, 2.793, 7.752], [9.855, 3.205, 12.288], [2.251, 5.004, 8.626], [7.91, 5.144, 8.076], [2.545, 6.966, 11.446], [3.472, 9.816, 8.107], [0.062, 9.597, 9.554], [2.006, 2.791, 18.33], [8.559, 6.267, 20.103], [1.562, 9.653, 23.892], [5.965, 8.844, 15.3], [6.115, 0.828, 18.02], [8.138, 6.4, 16.69], [5.849, 2.585, 19.988], [6.804, 6.155, 23.894], [3.255, 9.724, 20.053], [5.38, 1.761, 15.494], [1.876, 7.903, 22.075], [9.619, 9.658, 23.842], [9.616, 6.162, 23.849], [8.579, 2.642, 20.258], [0.605, 6.188, 19.811], [5.657, 0.906, 23.463], [4.406, 4.413, 21.882], [8.248, 6.159, 22.373], [5.765, 9.688, 19.984], [4.732, 7.75, 19.714], [4.406, 0.906, 21.877], [7.132, 4.408, 22.079], [4.354, 7.818, 16.137], [7.131, 0.907, 22.078], [3.295, 6.192, 20.239], [4.362, 6.165, 23.84], [0.195, 6.59, 16.85], [3.156, 8.722, 14.93], [5.66, 4.407, 23.466], [4.692, 1.003, 19.759], [7.13, 7.907, 22.081], [4.594, 4.407, 19.732], [1.879, 0.906, 22.075], [9.658, 0.907, 21.888], [9.618, 2.657, 23.844], [6.805, 9.657, 23.895], [1.877, 4.409, 22.069], [2.994, 9.655, 22.359], [4.363, 9.658, 23.832], [9.978, 0.98, 19.851], [10.045, 7.902, 19.849], [0.414, 0.905, 23.47], [9.658, 4.409, 21.89], [5.656, 7.906, 23.467], [3.256, 2.616, 20.196], [0.414, 4.406, 23.47], [5.818, 6.085, 20.019], [0.412, 7.904, 23.473], [1.33, 8.199, 18.481], [1.56, 6.152, 23.893], [8.479, 9.51, 20.28], [1.561, 2.659, 23.886], [2.7, 6.198, 15.852], [1.527, 2.898, 16.258], [7.385, 2.617, 18.538], [2.997, 6.157, 22.361], [8.246, 9.657, 22.371], [4.364, 2.658, 23.831], [10.006, 4.447, 19.774], [6.805, 2.657, 23.89], [6.071, 4.321, 18.213], [0.515, 9.701, 20.324], [8.248, 2.657, 22.369], [7.246, 5.939, 18.485], [2.996, 2.658, 22.357], [4.243, 9.644, 17.186], [0.956, 4.763, 13.762], [9.659, 7.904, 21.889], [8.61, 4.321, 18.355], [1.912, 6.161, 18.072], [7.298, 9.643, 18.668], [4.406, 7.905, 21.879], [7.953, 2.487, 16.573], [0.512, 0.078, 11.798], [8.715, 8.556, 13.88], [10.007, 8.261, 12.768], [2.582, 5.427, 14.303], [3.018, 0.88, 15.338], [6.833, 2.775, 15.283], [1.195, 0.73, 18.41], [3.755, 1.648, 17.952], [9.638, 4.346, 16.01], [3.213, 4.458, 18.275], [5.751, 4.844, 12.908], [2.461, 2.526, 14.862], [1.137, 9.897, 14.072], [5.908, 0.677, 12.399], [9.346, 8.499, 15.489], [7.465, 7.393, 13.579], [3.532, 3.89, 14.428], [4.701, 0.753, 16.742], [0.727, 4.392, 18.096], [1.806, 9.741, 19.075], [0.578, 2.685, 19.879]]}, "run_times": ["melt and quench of 2 cells with the learned potential PET-MAD, 64 runs (166 atoms): 2,012 to 7,295 s each on 4 vCPUs (AMD EPYC, Intel Xeon).", "r²SCAN relaxation, 128 runs (166 atoms): 103 to 1,021 s each on 16 vCPUs (AMD EPYC, Intel Xeon).", "HSE06 single point, 4 runs (166 atoms): 735 to 802 s each on 16 vCPUs (AMD EPYC, Intel Xeon)."]}